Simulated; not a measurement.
{"formula": "Pt(NH3)2Cl2", "space_group": "P4/mnc", "property": "electric field gradients and quadrupole couplings", "method": {"name": "r²SCAN+rVV10", "program": "dft", "known_error": "In our tests on 74 crystals, 83 quadrupole couplings of various elements lay typically 10% from the measured ones, and within 25% four times in five, though small ones can be far off."}, "notes": ["The gradients are for atoms at rest. Vzz is the tensor's principal value of largest size. A coupling is the size of eQVzz/h, for the isotope's tabulated quadrupole moment Q (Stone, IAEA, INDC(NDS)-0833, 2021). A site's number counts its element's sites in the structure's order.", "Spin–orbit coupling is left out, which can move the gradients at and beside Pt. In our tests it moved some heavy elements' by next to nothing, and Bi's in Bi₂Se₃ by over half.", "Our tests had no ²H, and no ¹⁴N in a molecule. Where water or a CH₃, NH₃ or NH₄ group turns, a measured coupling is an average, and can be far smaller."], "caution": "Some of these results are doubtful; see the notes after them.", "values": {"sites": {"Pt1": {"Vzz_1e21_V_per_m2": null}, "Pt2": {"Vzz_1e21_V_per_m2": null}, "N": {"Vzz_1e21_V_per_m2": -2.98, "asymmetry": 0.1, "isotope": "14N", "quadrupole_coupling_size_MHz": 1.47, "highest_NQR_line_MHz": 1.14}, "H1": {"Vzz_1e21_V_per_m2": 3.34, "asymmetry": 0.03, "isotope": "2H", "quadrupole_coupling_size_MHz": 0.231, "highest_NQR_line_MHz": 0.175}, "H2": {"Vzz_1e21_V_per_m2": 3.53, "asymmetry": 0.05, "isotope": "2H", "quadrupole_coupling_size_MHz": 0.244, "highest_NQR_line_MHz": 0.186}, "Cl": {"Vzz_1e21_V_per_m2": 19.9, "asymmetry": 0.03, "Vzz_axis": "at right angles to c (towards a neighbouring Pt)", "isotope": "35Cl", "quadrupole_coupling_size_MHz": 39.2, "highest_NQR_line_MHz": 19.6}}}, "structure": {"cell": {"a": 8.992, "c": 6.266}, "sites": [["Pt", "2a", 0, 0, 0], ["Pt", "2b", 0, 0, 0.5], ["N", "8h", 0.0646, 0.2181, 0], ["H", "8h", 0.0226, 0.7093, 0], ["H", "16i", 0.127, 0.2414, 0.1311], ["Cl", "8h", 0.2471, 0.5564, 0]], "relaxed_in": "r²SCAN+rVV10", "starting_structure": "a measured one from the Crystallography Open Database"}, "ground_state": {"method": "r²SCAN+rVV10", "program": "dft", "energy_above_hull_meV_per_atom": 62, "magnetic_order": "none"}, "notes_on_the_results": {"notes": ["In 10²¹ V/m², Vzz comes out as +1.93 (asymmetry 0.00) at Pt1 and −34.2 (asymmetry 0.00) at Pt2. That isn't given as a value, since it's what is left of large parts that cancel, on which our codes have disagreed.", "Among the atoms of Cl, Vzz lies along 4 different directions.", "By Löwdin's projections, Cl's p orbital along the axis of Vzz holds 1.62 electrons, and the two across it 1.96 each on average. These counts move charge from anions to cations, so they compare only between sites with like neighbours, and to about 0.03 electron. In our tests such counts followed large changes of a gradient, but not always those of about 10%.", "The remaining notes are on the crystal's structure and ground state.", "In our tests on crystals of molecules, so narrow a gap in r²SCAN+rVV10 was typically 25 to 40% narrower than HSE06's."]}, "run_times": {"this_property": ["r²SCAN+rVV10 single point with electric field gradients (44 atoms, 72 k-points): 18 s on 16 vCPUs (Intel Xeon).", "r²SCAN+rVV10 single point (44 atoms, 72 k-points): 16 s on 16 vCPUs (Intel Xeon).", "Together these used 9.1 vCPU-minutes."]}}